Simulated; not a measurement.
{"formula": "BaSiN2", "space_group": "Cmce", "property": "refractive index and optical absorption", "method": {"name": "r²SCAN by independent particles, moved to HSE06's gap, without excitons, local fields, phonons or spin–orbit coupling", "program": "dft", "known_error": "In our tests on 54 crystals with direct gaps over 1.2 eV, it missed the refractive index measured below the gap by 3% on average, while Abbe numbers were about a quarter too high, and absorption near the edge was often only half the measured."}, "notes": ["Coordinates of k are in the reciprocal axes of the conventional cell.", "The remaining notes are on the crystal's structure and ground state.", "The gap in r²SCAN is typically 20 to 30% too narrow, by our tests."], "values": {"refractive_index_at_long_wavelengths": 2.16, "electronic_permittivity": 4.67, "refractive_index_at_589_nm": 2.22, "refractive_index_at_589_nm_by_polarisation": {"along a": 2.23, "along b": 2.21, "along c": 2.23}, "birefringence_at_long_wavelengths": 0.024, "birefringence_at_589_nm": 0.028, "abbe_number": 26, "onset_of_direct_absorption_at_1_per_μm_eV": 4.44, "onset_above_band_gap_eV": 0.32, "onset_of_direct_absorption_at_10_per_μm_eV": 4.6, "direct_absorption_at_589_nm_per_μm": 0, "efficiency_of_an_ideal_solar_cell_0.5_μm_thick_by_direct_absorption_percent": 0.0}, "structure": {"cell": {"a": 5.612, "b": 11.444, "c": 7.595}, "sites": [["Ba", "8f", 0, 0.1638, 0.0638], ["Si", "8f", 0, 0.0487, 0.6402], ["N", "8e", 0.25, 0.4044, 0.25], ["N", "8f", 0, 0.1012, 0.4201]], "relaxed_in": "r²SCAN", "starting_structure": "a measured one from the Crystallography Open Database"}, "measured": ["The measured optical gap is about 4.1 eV, at an unstated temperature, taken here to be of the form with space group Cmce (Duan et al., Chemistry of Materials, 2008).", "A measured optical gap includes the effect of vibrations, which usually narrow it, by as much as 1 eV in the widest gaps. The exciton's binding lowers it too, and only some calculations include that. It can lie above a calculated one where the gap is indirect or forbidden, or where it is read from a Tauc plot, which depends on the kind of transition that is assumed."], "ground_state": {"method": "r²SCAN", "program": "dft", "energy_above_hull_meV_per_atom": 0, "magnetic_order": "none"}, "notes_on_the_results": {"notes": ["Every transition is moved up by 0.71 eV, which makes the least direct gap 4.28 eV, as in HSE06. The band gap in HSE06 is 4.12 eV, and without phonons nothing is absorbed between the two.", "The transition across r²SCAN's least direct gap, at a point near k = (0, 0.59, 0), is forbidden or nearly so: its Kane energy 2|p|²/m is under 0.01 eV. The first transition at that point whose mean Kane energy is 1 eV or more lies 0.20 eV higher.", "Some polarisation reaches 1 per μm at 4.41 eV, and at 4.52 eV all of them do, a spread of 0.11 eV. By axis, it is first reached at 4.45 eV along a, 4.52 eV along b and 4.41 eV along c.", "Up to 11 eV, the mean ε₂, smoothed, has peaks of 5.3 at 6.1 eV and 6.0 at 7.3 eV.", "The onsets share the error of HSE06's gap. In our tests on crystals other than halides to which it gave 4 to 6 eV, HSE06 missed 14 measured band gaps by 0.4 eV on average, nearly always too narrow, and 28 edges of absorption by as much, either way."]}, "run_times": {"this_property": ["HSE06 single point with band energies (16 atoms, 32 k-points, bands at 4 k-points): 37 s on 16 vCPUs (AMD EPYC).", "r²SCAN single point with independent-particle optics, 2 runs (16 atoms, 72 k-points): 10 s (1 k-point for the optics, 49 empty bands) and 5.3 min (72 empty bands) on 4 vCPUs (AMD EPYC).", "Together these used 32 vCPU-minutes."]}}